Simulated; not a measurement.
{"formula": "CaBiFe2O6", "space_group": "I4mm", "property": "band gap", "method": {"name": "HSE06, without phonons or spin–orbit coupling", "program": "dft", "known_error": "In our tests HSE06 left no gap in two magnets that are measured to have one of about 1 eV or more."}, "notes": ["The calculation keeps the crystal's symmetry, so it could miss a gap that needs orbitals or charges to order, or atoms to pair.", "The remaining notes are on the crystal's structure and ground state.", "r²SCAN+U can choose the wrong magnetic order, or give one to a crystal that really has none."], "caution": "The crystal's structure or ground state is in some doubt; see the notes after the results.", "structure": {"cell": {"a": 5.515, "c": 7.756}, "sites": [["Ca", "2a", 0, 0, 0], ["Bi", "2a", 0, 0, 0.4776], ["Fe", "4b", 0, 0.5, 0.2784], ["O", "4b", 0, 0.5, 0.0433], ["O", "8c", 0.2415, 0.2415, 0.3097]], "relaxed_in": "r²SCAN+U (U = 2.5 eV on Fe)", "starting_structure": "a calculated one from the Alexandria database"}, "values": {"band_gap_eV": 0.0, "sizes_of_the_largest_moments_within_atomic_spheres_μB": {"Fe": 3.58}}, "ground_state": {"method": "r²SCAN+U", "program": "dft", "energy_above_hull_meV_per_atom": 90, "band_gap_eV": 0.0, "band_gap_with_spin_orbit_eV": 0.0, "magnetic_order": "antiferromagnetic"}, "notes_on_the_results": {"notes": ["The valence and conduction bands overlap, by at least 0.28 eV.", "The remaining notes are on the crystal's structure and ground state.", "Against the structure on which the magnetic orders were first compared, the lowest one's relaxation strains the crystal by up to 1.8%.", "The crystal comes out as a metal with its U, which suits insulators: a U favours moments, and an order of charges or orbitals that would open a gap can be missed."]}, "run_times": {"this_property": ["HSE06 single point with band energies, 2 runs (20 atoms, 64 k-points, bands at 5 k-points, spin-polarised): 76 s to 2.5 min each on 16 vCPUs (Intel Xeon).", "PBEsol+U single point, 2 runs (20 atoms, 18 k-points, spin-polarised): 10 s each on 4 vCPUs (Intel Xeon).", "PBEsol+U search for the lowest filling of the orbitals (20 atoms, 18 k-points, spin-polarised, light settings): 66 s on 4 vCPUs (Intel Xeon).", "Together these used 66 vCPU-minutes."]}}